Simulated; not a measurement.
{"formula": "Ba3IrC4", "space_group": "C2/m", "property": "plasma frequency and Fermi velocity", "method": {"name": "r²SCAN", "program": "The DFT code and BoltzTraP2 26.3.1", "known_error": "In our tests on 28 metals, its plasma frequencies missed the measured ones by 13% in the median and were mostly too high, most of all in the magnets Fe and FeSn, at 1.7 and 2.6 times the measured."}, "notes": ["BoltzTraP2 interpolated the bands from 321 irreducible k-points. The sums over the Fermi surface are at 300 K, without spin–orbit coupling. The plasma frequency is Drude's, unscreened. All electrons are taken to have one mean free path λ, which isn't calculated. Correlations that make electrons heavier are left out."], "values": {"plasma_frequency_eV": 2.43, "rms_fermi_velocity_1e5_m_per_s": 3.75, "resistivity_times_mean_free_path_1e-16_ohm_m2": 33.7, "lowest_plasma_frequency_eV": 1.94, "highest_plasma_frequency_eV": 2.76, "resistivity_times_mean_free_path_along_best_axis_1e-16_ohm_m2": 26.3, "resistivity_times_mean_free_path_along_worst_axis_1e-16_ohm_m2": 48.4}, "structure": {"cell": {"a": 17.147, "b": 4.154, "c": 5.01, "beta": 100.4}, "sites": [["Ba", "2a", 0, 0, 0], ["Ba", "4i", 0.1689, 0, 0.706], ["Ir", "2d", 0, 0.5, 0.5], ["C", "4i", 0.3418, 0, 0.7746], ["C", "4i", 0.404, 0, 0.6637]], "relaxed_in": "r²SCAN", "starting_structure": "a calculated one from the Alexandria database"}, "ground_state": {"method": "r²SCAN", "program": "dft", "energy_above_hull_meV_per_atom": 0, "magnetic_order": "none"}, "notes_on_the_results": {"notes": ["The plasma frequency is 2.76 eV along b, 2.52 at 31° from c and 1.94 at 25° from [101], with a root mean square of 2.43. On their own k-mesh, these sums have 0.35 states per eV and atom at the Fermi level.", "The resistivity times λ is 26.3 × 10⁻¹⁶ Ω m² along b, 33.0 at 29° from [10−1] and 48.4 at 29° from [101], with a harmonic mean of 33.7."]}, "run_times": {"this_property": ["r²SCAN single point with band energies, 3 runs (8 atoms, 280 k-points): from 10 s (bands at 320 k-points) to 16 s (bands at 321 k-points) on 16 vCPUs (AMD EPYC), summing to 37 s.", "BoltzTraP2, band interpolation and Boltzmann transport, 2 runs (8 atoms, 2 bands): 3 s (128 irreducible k-points) and 3 s (321 irreducible k-points) on 4 vCPUs (AMD EPYC).", "Together these used 10 vCPU-minutes."]}}